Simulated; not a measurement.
{"formula": "Mn2(AsO4)(OH)", "space_group": "Pnnm", "property": "magnetic ground state among collinear orders", "method": {"name": "r²SCAN+U (U = 1.7 eV on Mn)", "program": "dft", "known_error": "On oxides and halides with a U in our tests, it told rightly whether a magnet has a net moment or is an antiferromagnet in 158 of 184, missed measured ordered moments by 0.3 μB on average, and gave an order to 10 of 11 that really have none. Its competing phases and elements may have used any of our builds. Put on one zero, their energies agreed within 0.13 meV per atom in nine of ten, but about one magnetic run in fifty ended in another state."}, "notes": ["The moments are spins alone, and a site's is that within a sphere whose radius is about 0.4 of its atom's shortest bond.", "A label such as Mn1 counts that element's sites, in the structure's order.", "In our tests on oxides of divalent Mn or Ni, the gap in r²SCAN with a U was mostly too narrow, by up to 1.8 eV."], "caution": "Some of these results are doubtful; see the notes after them.", "values": {"magnetic_order": "antiferromagnetic", "kind_of_order_is_decided_in_this_method": true, "net_moment_μB_per_formula_unit": 0.0, "site_moments_μB": {"Mn1": [4.25, -4.25], "Mn2": [4.18, -4.18], "O4": [0.04, -0.04, 0.0]}, "list_of_orders": [{"order": "the ground state's order (spins opposed in none of the Mn1–Mn1 pairs at 3.14 Å, all at 3.19 Å, all of the Mn2–Mn2 pairs at 3.36 Å, half of the Mn1–Mn2 pairs at 3.64 Å and none of the Mn2–Mn2 pairs at 6.85 Å)", "energy_meV_per_magnetic_atom": -16.9}, {"order": "spins opposed in none of the Mn1–Mn1 pairs at 3.14 Å, all at 3.19 Å, none of the Mn2–Mn2 pairs at 3.36 Å, half of the Mn1–Mn2 pairs at 3.64 Å and none of the Mn2–Mn2 pairs at 6.85 Å", "energy_meV_per_magnetic_atom": -16.8}, {"order": "spins opposed in none of the Mn1–Mn1 pairs at 3.14 Å, none at 3.19 Å, none of the Mn2–Mn2 pairs at 3.36 Å, all of the Mn1–Mn2 pairs at 3.64 Å and none of the Mn2–Mn2 pairs at 6.85 Å", "energy_meV_per_magnetic_atom": -15.9}, {"order": "spins opposed in all of the Mn1–Mn1 pairs at 3.14 Å, none at 3.19 Å, none of the Mn2–Mn2 pairs at 3.36 Å, all of the Mn1–Mn2 pairs at 3.64 Å and all of the Mn2–Mn2 pairs at 6.85 Å", "energy_meV_per_magnetic_atom": -14.3}, {"order": "parallel spins", "energy_meV_per_magnetic_atom": 0}]}, "structure": {"cell": {"a": 8.536, "b": 8.728, "c": 6.33}, "sites": [["Mn", "4e", 0, 0, 0.2481], ["Mn", "4g", 0.1422, 0.3672, 0], ["H", "4g", 0.2168, 0.0827, 0], ["As", "4g", 0.2452, 0.7451, 0], ["O", "4g", 0.1043, 0.609, 0], ["O", "4g", 0.1136, 0.128, 0], ["O", "4g", 0.4172, 0.6471, 0], ["O", "8h", 0.2249, 0.8592, 0.2154]], "relaxed_in": "r²SCAN+U (U = 1.7 eV on Mn)", "starting_structure": "a measured one from the Crystallography Open Database"}, "ground_state": {"method": "r²SCAN+U", "program": "dft", "energy_above_hull_meV_per_atom": 0}, "notes_on_the_results": {"notes": ["By their coarse meshes of k-points, the list's energies can be several meV off.", "Spins are parallel out to 3.14 Å, and opposed in all of the Mn1–Mn1 pairs at 3.19 Å and in all of the Mn2–Mn2 pairs at 3.36 Å.", "This is the lowest state found from 45 collinear starts. The list's distances and energies, per Mn, are from rougher runs with fewer k-points, on the structure relaxed from parallel spins. With the full k-points, and relaxed only where that promised a gain, this state lies 16.9 meV per Mn below parallel spins. Relaxing this order promised next to no gain, so its structure is the one to which the parallel start relaxed. In rougher runs, whose k-points may differ, another magnetic order lies only 3.0 meV per Mn above the one that is given, and has a gap in r²SCAN+U that is about 0.3 eV narrower. The list leaves out further states, from −14.1 up."]}}